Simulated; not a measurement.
{"formula": "CuNiF5", "space_group": "P-1", "property": "orbital make-up of the electronic states", "method": {"name": "r²SCAN+U (U = 3 eV on Cu and 2.4 eV on Ni), with Löwdin's projections of the states", "program": "our DFT code", "known_error": "In our tests on eleven compounds of Cr to Ni, VASP's U, which acts on other orbitals than our DFT code's, gave the d states 1 to 9 points more of the valence edge, in one made the lowest empty state another band's, and moved the d states' centre up by up to 0.4 eV and the anion's p down by up to 0.6 in the five where those were compared, while another choice of orbitals often changes a share by 10 to 60% of itself."}, "notes": ["Our DFT code projects the states on free atoms' orbitals, made orthogonal by Löwdin's method, and our own script averages over energy, so counts and shares are approximate.", "A shell's centre is the mean energy of the middle 80% of its filled states, over all its element's atoms, and its marks are the means around their 10% and 90% points. Its count includes its share of the bonds, so a formally empty shell has one too.", "What a shell has below the lowest energy that is counted, as in the 2s bands of N, O and F, is left out, so its count can be short.", "Energies are from the Fermi level, and states are counted down to −12 eV. A shell may have gaps between its marks, so its centre is a mean and needn't be a level. Weight in a distant band can pull a mark far out, and the centre too.", "The U lowers the filled states of the shell that it acts on and raises the empty ones, so these figures depend on its size.", "Densities of states are of both spins, and are converged to about 5%, except beside narrow peaks and in dips. Those at the Fermi level are averaged over about 0.1 eV, so beside a steep edge they take in its tail.", "The rest of the states lies in shells that aren't named, such as most elements' outer s, or in no orbital, as between the atoms. Most metals' empty p shells aren't projected on, so their neighbours' counts and shares take in part of that weight.", "The remaining notes are on the crystal's structure and ground state.", "r²SCAN+U can choose the wrong magnetic order, or give one to a crystal that really has none."], "caution": "The crystal's structure or ground state is in some doubt; see the notes after the results.", "structure": {"cell": {"a": 3.711, "b": 4.749, "c": 5.114, "alpha": 92.05, "beta": 104.17, "gamma": 108.8}, "sites": [["Cu", "1a", 0, 0, 0], ["Ni", "1g", 0, 0.5, 0.5], ["F", "1h", 0.5, 0.5, 0.5], ["F", "2i", 0.0889, 0.8351, 0.324], ["F", "2i", 0.224, 0.754, 0.8481]], "relaxed_in": "r²SCAN+U (U = 3 eV on Cu and 2.4 eV on Ni)", "starting_structure": "a calculated one, made by putting other elements into a structure from the Materials Project or the Crystallography Open Database and relaxing it with the learned potential PET-OMat"}, "values": {"filled_shells": {"Cu 3d": {"electrons_per_atom": 9.0, "centre_eV": -3.2, "lower_mark_eV": -5.5, "upper_mark_eV": -1.3}, "Ni 3d": {"electrons_per_atom": 7.9, "centre_eV": -3.16, "lower_mark_eV": -5.6, "upper_mark_eV": -1.0}, "F 2p": {"electrons_per_atom": 5.6, "centre_eV": -3.06, "lower_mark_eV": -5.6, "upper_mark_eV": -1.2}}, "states_at_the_fermi_level_per_eV_per_atom": 0.16, "mean_states_per_eV_per_atom_in_ranges_from_the_fermi_level": {"−1.5 to 0 eV": 0.82, "−0.3 to 0 eV": 0.17, "0 to 0.3 eV": 0.14, "0 to 1.5 eV": 0.095}, "shares_at_the_fermi_level_percent": {"F 2p": 55, "Ni 3d": 36, "Cu 3d": 6, "the rest": 3}, "states_at_the_fermi_level_per_eV_per_atom_of_its_element": {"Cu 3d": 0.064, "Ni 3d": 0.4, "F 2p": 0.12}}, "ground_state": {"method": "r²SCAN+U", "program": "our DFT code", "energy_above_hull_meV_per_atom": 76, "magnetic_order": "ferromagnetic"}, "notes_on_the_results": {"notes": ["Within 1.5 eV of the Fermi level the density of states, per eV and atom and averaged over about 0.1 eV, is highest (1.98) at −1.45 eV. It stays above half of that from −2.68 to −0.83 eV, which reaches beyond those 1.5 eV. Within 1.5 eV of the Fermi level it is lowest (0.000) at the upper end of that range.", "The remaining notes are on the crystal's structure and ground state.", "The electrons with a U may settle in several states, and this is the lowest that a search found in this cell.", "The crystal comes out as a metal with its U, which suits insulators: a U favours moments, and an order of charges or orbitals that would open a gap can be missed."]}, "run_times": {"this_property": ["Our DFT code, r²SCAN+U single point with density of states (7 atoms, 616 k-points, 3,990-point k-mesh for the density of states, spin-polarised): 99 s on 16 vCPUs (AMD EPYC)."]}}